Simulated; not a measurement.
{"formula": "NiSnF6", "space_group": "C2/m", "property": "refractive index and optical absorption", "method": {"name": "r²SCAN+U by independent particles, moved to HSE06's gap, without excitons, local fields, phonons or spin–orbit coupling", "program": "dft", "known_error": "We have no test on magnets, and in our tests on 54 other crystals with direct gaps over 1.2 eV, it missed the refractive index measured below the gap by 3% on average."}, "notes": ["In a magnet one shift for all transitions is crude, and those within an ion's own shell, which colour many such crystals, are missing.", "The onsets share the error of HSE06's gap. In our tests on 44 magnetic insulators of 3d metals, HSE06 missed the measured gap, mostly an edge of absorption, by 0.7 eV on average, and was usually too wide.", "The remaining notes are on the crystal's structure and ground state.", "In our tests on five chlorides and bromides, the gap in r²SCAN with a U was up to 1.5 eV too narrow. We have tested no fluoride, whose gap may be several eV too narrow.", "r²SCAN+U can choose the wrong magnetic order, or give one to a crystal that really has none."], "caution": "The crystal's structure or ground state is in some doubt; see the notes after the results.", "values": {"refractive_index_at_long_wavelengths": 1.47, "electronic_permittivity": 2.16, "refractive_index_at_589_nm": 1.48, "birefringence_at_long_wavelengths": 0.001, "birefringence_at_589_nm": 0.002, "abbe_number": 64, "onset_of_direct_absorption_at_1_per_μm_eV": 6.09, "onset_above_band_gap_eV": 0.72, "onset_of_direct_absorption_at_10_per_μm_eV": 6.7, "direct_absorption_at_589_nm_per_μm": 0, "efficiency_of_an_ideal_solar_cell_0.5_μm_thick_by_direct_absorption_percent": 0.0}, "structure": {"cell": {"a": 9.22, "b": 5.598, "c": 5.304, "beta": 125.11}, "sites": [["Ni", "2a", 0, 0, 0], ["Sn", "2d", 0, 0.5, 0.5], ["F", "4i", 0.2523, 0, 0.1313], ["F", "8j", 0.0603, 0.2518, 0.3119]], "relaxed_in": "r²SCAN+U (U = 2.4 eV on Ni)", "starting_structure": "a calculated one from the Alexandria database"}, "ground_state": {"method": "r²SCAN+U", "program": "dft", "energy_above_hull_meV_per_atom": 12, "magnetic_order": "antiferromagnetic"}, "notes_on_the_results": {"notes": ["Every transition is moved up by 0.92 eV, which makes the least direct gap 5.40 eV, as in HSE06. The band gap in HSE06 is 5.37 eV, and without phonons nothing is absorbed between the two.", "The transition across r²SCAN+U's least direct gap is forbidden or nearly so: its Kane energy 2|p|²/m is under 0.01 eV. The first transition at that point whose mean Kane energy is 1 eV or more lies 1.74 eV higher.", "Direct absorption that is under 1 per μm, but can still matter in a thick piece, begins at the least direct gap of 5.40 eV.", "Some polarisation reaches 1 per μm at 6.05 eV, and at 6.32 eV all of them do, a spread of 0.27 eV. The first polarisation lies nearly perpendicular to the bc plane and the last at 44° from b, 87° apart.", "Up to 12 eV, the mean ε₂, smoothed by 0.1 eV, has peaks of 0.51 at 6.8 eV, 1.8 at 8.0 eV, 1.1 at 9.5 eV and 1.5 at 10.7 eV.", "The remaining notes are on the crystal's structure and ground state.", "The crystal lies 12 meV per atom above another structure of this formula, one from the Materials Project in space group R-3."]}, "run_times": {"this_property": ["HSE06 single point with band energies (16 atoms, 24 k-points, bands at 5 k-points, spin-polarised): 36 s on 16 vCPUs (AMD EPYC).", "r²SCAN+U single point with independent-particle optics (16 atoms, 192 k-points, 133 bands, k·p interpolation between the k-points, spin-polarised): 91 s on 16 vCPUs (AMD EPYC).", "r²SCAN+U single point with independent-particle optics (16 atoms, 192 k-points, 1 k-point for the optics, 38 empty bands, spin-polarised): 38 s on 16 vCPUs (AMD EPYC).", "Together these used 44 vCPU-minutes."]}}